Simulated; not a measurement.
{"formula": "Cu2SiSe2S", "space_group": "Cmc2_1", "property": "phonon spectrum", "method": {"name": "harmonic phonons by finite displacements in r²SCAN", "program": "The DFT code for the forces and phonopy 4.13 for the interpolation, with our own scripts for the force constants and sums", "known_error": "In our tests of r²SCAN on insulators without moments, the highest optical frequency at Γ, without any longitudinal shift, was typically 1.3% from the measured one (91 crystals) and the entropy at 298 K 1.2% (62), with nine in ten within about 6 and 4%, but one soft polar mode was 30% too low."}, "notes": ["The force constants are from frozen waves at 6 distinct wavevectors, on a superlattice that is at least 12 Å across.", "The LO–TO splitting is from Born charges and ε∞ found by perturbation theory with r²SCAN.", "The optical frequencies at Γ are without the shift of the longitudinal modes.", "The sums over the modes are given whether or not the crystal survives to each temperature, and leave out anharmonicity and thermal expansion.", "An instability between the calculated wavevectors could be missed, as could a weak one to a uniform strain.", "The Debye temperature is that of a Debye spectrum with the same mean frequency, and can lie far from the usual one, which rests on the sound waves.", "The dispersion's lines are in the reciprocal axes of the conventional cell, and run from Γ up to the wave that doubles the primitive cell. A point with * is interpolated, which is least sure for the lowest branches, and can make a real mode imaginary. At ζ = 0 the longitudinal modes have their shift for that direction.", "Wavevectors q are in the reciprocal axes of the conventional cell.", "The remaining notes are on the crystal's structure and ground state.", "r²SCAN puts Cu's and Ag's filled d levels too high, so such a compound's gap is typically 0.6 to 1.1 eV too narrow, and can close."], "caution": "The crystal's structure or ground state is in some doubt; see the notes after the results.", "structure": {"cell": {"a": 11.426, "b": 6.575, "c": 6.225}, "sites": [["Cu", "8b", 0.1508, 0.1731, 0], ["Si", "4a", 0, 0.3394, 0.4855], ["Se", "8b", 0.1636, 0.1768, 0.3826], ["S", "4a", 0, 0.3485, 0.8521]], "relaxed_in": "r²SCAN", "starting_structure": "a calculated one, made by putting other elements into a structure from the Materials Project or the Crystallography Open Database and relaxing it with the learned potential PET-OMat"}, "values": {"has_imaginary_modes": false, "highest_frequency_cm-1": 464, "optical_frequencies_at_gamma_cm-1": [58, 59, 75, 81, 82, 87, 101, 107, 109, 134, 139, 156, 157, 170, 172, 177, 191, 196, 201, 204, 205, 208, 243, 266, 268, 283, 291, 369, 369, 418, 436, 440, 441], "highest_longitudinal_frequency_at_gamma_cm-1": 464, "frequencies_at_zone_boundary_cm-1": {"q = (0, 0, 1/2)": [49, 49, 50, 50, 63, 63, 80, 80, 102, 102, 104, 104, 141, 141, 151, 151, 181, 181, 186, 186, 198, 198, 199, 199, 221, 221, 267, 267, 287, 287, 386, 386, 438, 438, 441, 441], "q = (1/2, 1/2, 0)": [52, 58, 58, 59, 65, 70, 75, 83, 96, 99, 112, 117, 132, 141, 143, 160, 164, 179, 181, 190, 194, 196, 198, 204, 210, 240, 267, 268, 280, 289, 363, 369, 425, 437, 457, 461], "q = (1, 0, 0)": [53, 60, 60, 64, 67, 67, 79, 83, 94, 108, 108, 108, 123, 138, 158, 159, 177, 179, 179, 187, 189, 195, 202, 204, 208, 240, 264, 267, 282, 290, 359, 370, 423, 440, 453, 462], "q = (1/2, 1/2, 1/2)": [58, 58, 67, 67, 72, 72, 85, 85, 89, 89, 113, 113, 143, 143, 153, 153, 181, 181, 181, 181, 196, 196, 199, 199, 217, 217, 267, 267, 286, 286, 374, 374, 444, 444, 450, 450], "q = (1, 0, 1/2)": [61, 61, 64, 64, 76, 76, 84, 84, 92, 92, 110, 110, 139, 139, 155, 155, 179, 179, 187, 187, 196, 196, 197, 197, 218, 218, 265, 265, 287, 287, 374, 374, 442, 442, 452, 452]}, "dispersion_cm-1": {"(ζ, 0, 0)": {"ζ = 0": [0, 0, 0, 58, 59, 75, 81, 82, 87, 101, 107, 109, 137, 139, 156, 157, 170, 173, 177, 191, 196, 201, 204, 205, 208, 243, 266, 270, 283, 291, 369, 369, 417, 440, 441, 458], "ζ = 1/2*": [34, 37, 63, 63, 66, 72, 73, 83, 85, 100, 103, 108, 134, 141, 157, 158, 172, 177, 178, 188, 197, 198, 199, 207, 207, 241, 265, 266, 283, 292, 364, 370, 420, 440, 447, 460], "ζ = 1": [53, 60, 60, 64, 67, 67, 79, 83, 94, 108, 108, 108, 123, 138, 158, 159, 177, 179, 179, 187, 189, 195, 202, 204, 208, 240, 264, 267, 282, 290, 359, 370, 423, 440, 453, 462]}, "(0, ζ, 0)": {"ζ = 0": [0, 0, 0, 58, 59, 75, 81, 82, 87, 101, 107, 109, 134, 139, 157, 157, 170, 172, 177, 194, 196, 201, 204, 205, 208, 243, 266, 268, 283, 291, 369, 373, 417, 436, 440, 464], "ζ = 1/2*": [50, 54, 58, 63, 66, 71, 71, 83, 92, 103, 110, 119, 137, 138, 141, 161, 165, 178, 181, 191, 193, 195, 199, 203, 210, 240, 267, 270, 279, 288, 362, 370, 425, 437, 457, 461], "ζ = 1": [53, 60, 60, 64, 67, 67, 79, 83, 94, 108, 108, 108, 123, 138, 158, 159, 177, 179, 179, 187, 189, 195, 202, 204, 208, 240, 264, 267, 282, 290, 359, 370, 423, 440, 453, 462]}, "(0, 0, ζ)": {"ζ = 0": [0, 0, 0, 58, 59, 75, 81, 82, 87, 101, 107, 109, 134, 139, 156, 157, 170, 172, 177, 191, 196, 203, 205, 208, 208, 243, 266, 268, 283, 291, 369, 403, 418, 436, 440, 441], "ζ = 1/4*": [29, 31, 56, 57, 66, 69, 74, 82, 91, 102, 103, 106, 138, 141, 144, 156, 176, 177, 180, 191, 196, 200, 202, 206, 214, 234, 266, 268, 284, 290, 374, 398, 426, 438, 441, 442], "ζ = 1/2": [49, 49, 50, 50, 63, 63, 80, 80, 102, 102, 104, 104, 141, 141, 151, 151, 181, 181, 186, 186, 198, 198, 199, 199, 221, 221, 267, 267, 287, 287, 386, 386, 438, 438, 441, 441]}}, "density_of_states": {"bin_width_cm-1": 25, "percent_of_modes": [0, 2, 15, 10, 6, 7, 5, 18, 7, 2, 6, 6, 0, 0, 4, 2, 1, 7, 4]}, "mean_frequency_cm-1": 197, "mean_frequency_by_element_cm-1": {"Cu": 120, "Si": 343, "Se": 165, "S": 271}, "debye_temperature_of_the_mean_frequency_K": 379, "widest_gap_cm-1": 67, "branch_groups": [{"branches": 26, "range_cm-1": [0, 243], "kinetic_energy_percent": {"Cu": 45, "Se": 42}}, {"branches": 2, "range_cm-1": [264, 270], "kinetic_energy_percent": {"S": 82, "Cu": 13}}, {"branches": 2, "range_cm-1": [279, 292], "kinetic_energy_percent": {"S": 66, "Se": 22}}, {"branches": 2, "range_cm-1": [359, 403], "kinetic_energy_percent": {"Si": 56, "S": 39}}, {"branches": 4, "range_cm-1": [417, 464], "kinetic_energy_percent": {"Si": 75, "S": 14, "Se": 11}}], "zero_point_energy_meV_per_atom": 36.7, "vibrational_free_energy_meV_per_atom": {"50 K": 36, "100 K": 32, "200 K": 14, "298 K": -15, "600 K": -145, "1000 K": -375}, "vibrational_entropy_J_per_K_mol_atoms": {"50 K": 3.9, "100 K": 11.3, "200 K": 23.6, "298 K": 32.3, "600 K": 48.8, "1000 K": 61.4}, "isochoric_heat_capacity_J_per_K_mol_atoms": {"50 K": 7.2, "100 K": 14.4, "200 K": 20.6, "298 K": 22.7, "600 K": 24.3, "1000 K": 24.7}, "isochoric_specific_heat_at_298_K_J_per_g_K": 0.394, "mean_on_site_force_constant_N_per_m": {"Cu": 67, "Si": 222, "Se": 159, "S": 155}, "rms_displacement_along_one_axis_at_298_K_Å": {"Cu": 0.124, "Si": 0.087, "Se": 0.094, "S": 0.09}, "rms_displacement_along_one_axis_at_0_K_Å": {"Cu": 0.053, "Si": 0.049, "Se": 0.042, "S": 0.049}, "rms_displacement_by_axis_at_298_K_Å": {"Cu": {"a": 0.131, "b": 0.124, "c": 0.117}, "Si": {"a": 0.087, "b": 0.088, "c": 0.087}, "Se": {"a": 0.088, "b": 0.097, "c": 0.096}, "S": {"a": 0.099, "b": 0.085, "c": 0.084}}}, "ground_state": {"method": "r²SCAN", "program": "dft", "energy_above_hull_meV_per_atom": 32, "magnetic_order": "none"}, "notes_on_the_results": {"notes": ["The zone's boundary is listed only where a wave doubles the cell. The softest mode there has 49% of its kinetic energy on Cu and 43% on Se, and moves the atoms mostly along b. Cu moves furthest.", "The remaining notes are on the crystal's structure and ground state.", "Another structure of this formula, one from our own calculations in space group Cc, lies 22 meV per atom below the crystal."]}, "run_times": {"this_property": ["r²SCAN single point (12 atoms, 128 k-points): 34 s on 4 vCPUs (AMD EPYC).", "r²SCAN single point, 86 runs: from 14 s (12 atoms, 128 k-points) to 55 s (24 atoms, 64 k-points) on 16 vCPUs, summing to 48 min.", "r²SCAN DFPT permittivity and Born charges with their ground state (12 atoms, 96 k-points, 392-point k-mesh for the density and further k-points of its own for the field's response): 2.0 min on 16 vCPUs (AMD EPYC).", "phonopy, phonon spectrum and thermal properties from given force constants (12 atoms): 6 s on 4 vCPUs (Intel Xeon).", "phonopy, phonon density of states from given force constants (12 atoms): 3 s on 4 vCPUs (Intel Xeon).", "phonopy, phonon dispersion from given force constants (12 atoms): 1 s on 4 vCPUs (Intel Xeon).", "Together these used 13 vCPU-hours."]}}